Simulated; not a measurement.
{"formula": "Cd3SeS2", "space_group": "Fdd2", "property": "point defect", "of": {"defect": "In on Cd's site", "site": ["Cd", "16b", 0.007, 0.0815, 0.5045]}, "method": {"name": "r²SCAN+rVV10 supercell at one k-point, searched from several starting structures in PBEsol, corrected for its size, and set against HSE06's band edges", "program": "VASP 6.6.1, with our DFT code for the band edges and the permittivity, and pydefect 0.10.1 for the correction"}, "notes": ["Only the nearest neighbours are listed, so longer bonds may be left out.", "The remaining notes are on the crystal's structure and ground state.", "The gap in r²SCAN+rVV10 is typically 20 to 30% too narrow, by our tests."], "caution": "Some of these results are doubtful; see the notes after them.", "values": {"host_band_gap_eV": 1.89, "stable_charges": [1, 0], "transition_levels": [{"charges": "+1/0", "above_valence_band_eV": 1.87, "below_conduction_band_eV": 0.02, "kind": "shallow donor"}], "formation_energy_with_fermi_level_at_valence_band_top_eV": {"+1": -1.5, "0": 0.37}, "formation_energy_with_fermi_level_in_mid_gap_eV": -0.55, "growth_for_these_energies": {"favours_the_defect": "most", "chemical_potentials_from_elements_at_0_K_eV": {"In": 0.0, "Cd": -0.14}, "in_equilibrium_with": ["solid CdSe from the Materials Project", "solid InSe from the Materials Project"]}}, "structure": {"cell": {"a": 8.391, "b": 25.18, "c": 11.857}, "sites": [["Cd", "16b", 0.0003, 0.2462, 0], ["Cd", "16b", 0.007, 0.0815, 0.5045], ["Cd", "16b", 0.0073, 0.4174, 0.5066], ["Se", "16b", 0.0007, 0.3317, 0.1283], ["S", "8a", 0, 0, 0.1292], ["S", "8a", 0, 0, 0.6293], ["S", "16b", 0.0004, 0.1656, 0.1284]], "relaxed_in": "r²SCAN+rVV10", "starting_structure": "a calculated one from the Alexandria database"}, "ground_state": {"method": "r²SCAN+rVV10", "program": "our DFT code", "energy_above_hull_meV_per_atom": 5, "magnetic_order": "none"}, "notes_on_the_results": {"notes": ["Charges from +1 to −1 were calculated, in a supercell of 72 atoms whose images lie 11.9 Å apart. There, at one mean-value k-point, away from Γ, VASP relaxed 13 defect structures with PBEsol, and then, with r²SCAN+rVV10, the best at each charge that the defect held. A relaxation stops, often at its first step in the second functional, once it is predicted to gain under 4 meV more in the first or 8 meV in the second, and that gain is counted. One that runs out of steps may have up to 50 meV left. The size correction (after Kumagai and Oba) uses a static permittivity of 9.3. Of three sites it is on the one that is lowest at a charge of +1, by 0.05 and 0.05 eV in PBEsol. Its other charges were started only there, and on another site its levels may differ.", "Aligned by the mean electrostatic potential, HSE06's valence-band top lies 0.33 eV below r²SCAN+rVV10's, and its conduction-band bottom 0.26 eV above r²SCAN+rVV10's, whose gap is 1.31 eV with the supercell's settings. Unless it is said below, a deep level stays put while those edges move, so its depth changes by that edge's shift.", "The level (+1/0) is shallow: no deeper state of its electron was found by a search that began in PBEsol, and a hydrogen-like model with a calculated band mass of 0.14 free-electron masses binds it by roughly 0.023 eV.", "At a charge of +1, it has 2 S at 2.47 Å and 2 Se at 2.57 Å, where Cd had 2 S at 2.53 Å and 2 Se at 2.63 Å.", "These energies put the crystal 5 meV per atom above its competing phases of other formulas, which is within the functional's error, so it is taken as level with them, which narrows the chemical potentials' range or fixes them.", "At a charge of −1 the extra electrons spread widely from each of the search's usual starting structures that settled in PBEsol, whose conduction band lies too low. So four distorted starting structures were relaxed again at a k-point where that band lies 0.69 eV higher. The lowest structure that kept those electrons localised was relaxed in r²SCAN+rVV10 at the usual k-point, and kept them there too.", "With the Fermi level at the valence-band top, the formation energy is 3.43 eV at a charge of −1. By these runs that charge is never stable, and in a larger cell the defect may not keep it.", "With the Fermi level less than 1.50 eV above the valence-band top its energy is below zero, so it would form until it had pushed the Fermi level back."], "on_the_method": {"known_error": "Twenty donors' levels were 0.15 eV from measured ones on average, but the seven deeper than 0.1 eV were 0.4 off and the worst 1.4; formation energies were 0.5 eV off for Schottky and Frenkel pairs, nearly all in halides, and a like calculation of neutral oxygen vacancies was 0.8 eV off."}}, "run_times": {"this_property": ["Our DFT code, r²SCAN single point (24 atoms, 25 k-points): 76 s on 4 vCPUs (AMD EPYC).", "Our DFT code, r²SCAN single point (24 atoms, 75 k-points): 25 s on 16 vCPUs (AMD EPYC).", "Our DFT code, r²SCAN single point with band energies (24 atoms, 25 k-points, bands at 33 k-points): 31 s on 16 vCPUs (AMD EPYC).", "Our DFT code, r²SCAN single point with band energies (24 atoms, 25 k-points, bands at 4 k-points): 43 s on 4 vCPUs (AMD EPYC).", "Our DFT code, HSE06 single point (24 atoms, 32 k-points): 5.1 min on 32 vCPUs (AMD EPYC).", "Our DFT code, r²SCAN single point with band energies (24 atoms, 32 k-points, bands at 4 k-points): 32 s on 4 vCPUs (AMD EPYC).", "Our DFT code, r²SCAN DFPT Γ-point phonons, permittivity and Born charges with their ground state (24 atoms, 48 k-points, 160-point k-mesh for the density and further k-points of its own for the field's response): 8.0 min on 16 vCPUs (AMD EPYC).", "pydefect, finite-size charge corrections, 16 runs: 2 to 3 s each on 4 vCPUs (AMD EPYC), summing to 35 s.", "Its runs, timed or not, include those on the perfect crystal, and any on an element, but not those behind its hull of competing phases."]}}